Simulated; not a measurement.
{"formula": "K2NaRhCl6", "space_group": "P-3m1", "property": "orbital make-up of the electronic states", "method": {"name": "r²SCAN+rVV10, with Löwdin's projections of the states", "program": "our DFT code", "known_error": "In our tests on 61 crystals, our DFT code and VASP agreed within 0.05 eV on a centre and 1 point on a share nine times in ten, but another choice of orbitals often changes a share by 10 to 60% of itself, and typically moves a centre by 0.1 eV, or by 0.3 for an early metal's d and 0.7 for a metal's p."}, "notes": ["Our DFT code projects the states on free atoms' orbitals, made orthogonal by Löwdin's method, and our own script averages over energy, so counts and shares are approximate.", "A shell's centre is the mean energy of the middle 80% of its filled states, over all its element's atoms, and its marks are the means around their 10% and 90% points. Its count includes its share of the bonds, so a formally empty shell has one too.", "Energies are from the valence-band top, and states are counted down to −12 eV, or −17 for K 3p and Cl 3p. A shell may have gaps between its marks, so its centre is a mean and needn't be a level. Weight in a distant band can pull a mark far out, and the centre too.", "The shares of the highest filled and the lowest empty state are means over any states that are degenerate with them. Those within 0.3 eV can differ, since a flatter band nearby can outweigh that state.", "The rest of the states lies in shells that aren't named, such as most elements' outer s, or in no orbital, as between the atoms. Most metals' empty p shells aren't projected on, so their neighbours' counts and shares take in part of that weight.", "The remaining notes are on the crystal's structure and ground state.", "In our tests on compounds of Rh, Ir, Pd, Pt or Au with oxygen or a halogen, the gap in r²SCAN+rVV10 was typically 30 to 50% narrower than HSE06's, which may itself be too wide."], "structure": {"cell": {"a": 6.829, "c": 6.521}, "sites": [["K", "2d", "1/3", "2/3", 0.3266], ["Na", "1a", 0, 0, 0], ["Rh", "1b", 0, 0, 0.5], ["Cl", "6i", 0.1625, 0.8375, 0.7093]], "relaxed_in": "r²SCAN+rVV10", "starting_structure": "a calculated one, made by putting other elements into a structure from the Materials Project or the Crystallography Open Database and relaxing it with the learned potential PET-OMat"}, "values": {"filled_shells": {"K 3p": {"electrons_per_atom": 6.0, "centre_eV": -12.44, "lower_mark_eV": -12.5, "upper_mark_eV": -12.4}, "Rh 4d": {"electrons_per_atom": 7.6, "centre_eV": -1.95, "lower_mark_eV": -4.2, "upper_mark_eV": -0.1}, "Cl 3p": {"electrons_per_atom": 5.5, "centre_eV": -2.41, "lower_mark_eV": -4.1, "upper_mark_eV": -1.0}}, "shares_within_0.3_eV_of_the_valence_band_top_percent": {"Rh 4d": 63, "Cl 3p": 36, "the rest": 2}, "shares_within_0.3_eV_of_the_conduction_band_bottom_percent": {"Rh 4d": 52, "Cl 3p": 40, "the rest": 8}, "shares_of_the_highest_filled_state_percent": {"Rh 4d": 61, "Cl 3p": 38, "the rest": 1}, "shares_of_the_lowest_empty_state_percent": {"Rh 4d": 54, "Cl 3p": 38, "the rest": 9}}, "ground_state": {"method": "r²SCAN+rVV10", "program": "our DFT code", "energy_above_hull_meV_per_atom": 17, "magnetic_order": "none"}, "notes_on_the_results": {"notes": ["The highest energy at which K 3p holds most of the states is −12.35 eV, and the next band begins 7.60 eV above that."]}, "run_times": {"this_property": ["Our DFT code, r²SCAN+rVV10 single point with density of states (10 atoms, 100 k-points, 900-point k-mesh for the density of states): 15 s on 16 vCPUs (Intel Xeon)."]}}